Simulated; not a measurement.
{"formula": "Nb4FeCo", "space_group": "I422", "property": "relaxed structure and formation energy", "method": {"name": "r²SCAN", "program": "dft", "known_error": "On magnetic metals in our tests, it missed measured formation enthalpies by 0.08 eV per atom and volumes by 2% on average. Its competing phases and elements may have used any of our builds. Put on one zero, their energies agreed within 0.13 meV per atom in nine of ten, but about one magnetic run in fifty ended in another state."}, "notes": ["A learned potential took the relaxation's first steps, and DFT finished it. No distortion of lower symmetry was looked for, except any that an order of spins or orbitals brings, so the crystal may be unstable against one.", "The hull is built from a list of measured and predicted phases of these elements, in the same method. Most of those were relaxed by a learned potential and then loosely by DFT, which in a few left the potential's cell as it was.", "In our tests the cohesive energies of 22 transition metals missed by 0.4 eV per atom on average, and a compound carries its elements' errors in proportion.", "The states at the Fermi level are averaged over about 0.1 eV.", "The formation energy is relative to bcc Nb, ferromagnetic bcc Fe and ferromagnetic fcc Co (lower in r²SCAN than its usual form).", "Our list of phases has no other structure of this formula, so none was compared.", "r²SCAN puts the magnetic metals Cr, Fe and Co too low in energy beside many of their compounds, so one that has been made can seem unstable, most of all where that element is among its competing phases. In our tests, the formation energies of CoSb, Co₂P, Zr₂Co, HfCo₂, FeGe, FeSi and Cr₃Si lay about 0.1 to 0.2 eV per atom above measured ones, but those of Pt's alloys with Cr or Fe (CrPt₃, FePt, FePt₃ and Fe₃Pt) lay about as far below.", "r²SCAN can give a metal moments that are too large, or that the real one lacks, and can choose the wrong order."], "values": {"formation_energy_eV_per_atom": 0.0, "energy_above_hull_meV_per_atom": 73, "cohesive_energy_eV_per_atom": 5.85, "band_gap_eV": 0.0, "states_at_fermi_level_per_eV_per_atom": 0.84, "unenhanced_sommerfeld_coefficient_mJ_per_K2_per_mol_of_atoms": 1.99, "density_g_per_cm3": 8.55, "volume_Å3_per_atom": 15.74, "magnetic_order": "antiferromagnetic", "kind_of_order_is_decided_in_this_method": true, "net_moment_μB_per_formula_unit": 0.0, "dimensions_of_bonding": 3, "is_polar": false, "nearest_neighbours_Å": {"Fe–Co": 2.46, "Nb–Co": 2.63}, "neighbours": {"Nb": "2 Co at 2.63 Å, 2 Fe at 2.63 Å and 11 Nb at 2.80 to 3.29 Å", "Fe": "2 Co at 2.46 Å and 8 Nb at 2.63 Å", "Co": "2 Fe at 2.46 Å and 8 Nb at 2.63 Å"}, "lowest_mixture_of_other_formulas": [{"formula": "Nb", "share_of_atoms": 0.667}, {"formula": "FeCo", "space_group": "Pm-3m", "share_of_atoms": 0.333, "formation_energy_eV_per_atom": -0.219, "structure_is_from": "the Materials Project"}], "energy_above_that_mixture_meV_per_atom": 73}, "structure": {"cell": {"a": 6.199, "c": 4.915}, "sites": [["Nb", "8j", 0.3401, 0.8401, 0.25], ["Fe", "2a", 0, 0, 0], ["Co", "2b", 0, 0, 0.5]], "relaxed_in": "r²SCAN", "before_relaxation": {"source": "a calculated one from the Alexandria database", "space_group": "I422", "cell": {"a": 6.096, "c": 5.096}, "sites": [["Nb", "8j", 0.3382, 0.8382, 0.25], ["Fe", "2a", 0, 0, 0], ["Co", "2b", 0, 0, 0.5]]}}, "notes_on_the_results": {"notes": ["The relaxed crystal is itself among the listed phases, one from Alexandria."]}, "run_times": {"relaxation_and_ground_state": ["The learned potential PET-OMat, first guess at the structure, which DFT may not use (6 atoms): 7 s on 4 vCPUs (AMD EPYC).", "r²SCAN single point, 14 runs: from 9 s (6 atoms, 8×8×8 k-mesh, light settings) to 40 s (12 atoms, 256 k-points, spin-polarised, light settings) on 4 vCPUs (AMD EPYC), summing to 5.8 min.", "r²SCAN single point, 9 runs (spin-polarised): from 14 s to 42 s (both of those: 12 atoms, 256 k-points, light settings) on 16 vCPUs (AMD EPYC), summing to 3.5 min.", "r²SCAN relaxation (6 atoms, 360 k-points, spin-polarised, 5 steps): 33 s on 4 vCPUs (AMD EPYC).", "r²SCAN relaxation, 6 runs (spin-polarised): from 13 s (6 atoms, 7×7×7 k-mesh, 7 steps) to 32 s (12 atoms, 180 k-points, 7 steps) on 16 vCPUs (AMD EPYC), summing to 2.2 min.", "r²SCAN single point with band energies (12 atoms, 448 k-points, bands at 138 k-points, spin-polarised): 40 s on 16 vCPUs (AMD EPYC).", "Together these used 2.2 vCPU-hours."]}}